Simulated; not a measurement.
{"formula": "EuSnP", "space_group": "P4/nmm", "property": "electric field gradients and quadrupole couplings", "method": {"name": "r²SCAN+rVV10", "program": "dft", "known_error": "In our tests on 74 crystals, none a known magnet or with a U, 83 quadrupole couplings lay typically 10% from the measured ones, but small ones can be far off, and in four salts with nearly degenerate d orbitals Fe's Mössbauer splittings were mostly 1.6 to 3 times too large."}, "notes": ["The gradients are for atoms at rest. Vzz is the tensor's principal value of largest size. A coupling is the size of eQVzz/h, for the isotope's tabulated quadrupole moment Q (Stone, IAEA, INDC(NDS)-0833, 2021).", "Spin–orbit coupling is left out, which can move the gradients at and beside Eu and Sn. In our tests it moved some heavy elements' by next to nothing, and Bi's in Bi₂Se₃ by over half.", "We haven't compared a gradient at Eu with measurement, so the known error doesn't cover it.", "The gradients are those of the magnetic state, whose order, uneven filling of the orbitals or slight distortion can give a site a gradient or an asymmetry that the structure's symmetry forbids. Where it makes a site's atoms differ, the largest is given. An NQR line leaves out the hyperfine field of that order, which would split it.", "The remaining notes are on the crystal's structure and ground state.", "r²SCAN puts Eu's filled 4f levels too high, which narrows the gap of a compound of divalent Eu or closes it, and its volume can be 5% too small. It also binds trivalent Eu too weakly, by about 0.6 eV for each Eu atom beyond its usual error, in our test against measurement."], "caution": "Some of these results are doubtful; see the notes after them.", "values": {"sites": {"Eu": {"Vzz_1e21_V_per_m2": 13.9, "asymmetry": 0.0, "Vzz_axis": "along c (towards a neighbouring P)", "isotope": "151Eu", "quadrupole_coupling_size_MHz": 304, "highest_NQR_line_MHz": 91.2}, "Sn": {"Vzz_1e21_V_per_m2": -11.6, "asymmetry": 0.0}, "P": {"Vzz_1e21_V_per_m2": 7.93, "asymmetry": 0.0}}}, "structure": {"origin_choice": 2, "cell": {"a": 4.246, "c": 8.662}, "sites": [["Eu", "2c", 0.25, 0.25, 0.1695], ["Sn", "2c", 0.25, 0.25, 0.5481], ["P", "2c", 0.25, 0.25, 0.8352]], "relaxed_in": "r²SCAN+rVV10", "starting_structure": "a measured one from the Crystallography Open Database"}, "ground_state": {"method": "r²SCAN+rVV10", "program": "dft", "energy_above_hull_meV_per_atom": 0, "magnetic_order": "ferromagnetic"}, "notes_on_the_results": {"notes": ["At Sn and P, a coarser mesh of k-points may change the gradient by up to a quarter, or by 0.04 × 10²¹ V/m² where it is small.", "The remaining notes are on the crystal's structure and ground state.", "Spin–orbit coupling takes the ground state's density of states at the Fermi level from 0.58 to 0.77 per eV per atom. So large a change may come from a sharp peak, and is then unreliable.", "r²SCAN+rVV10 can choose the wrong magnetic order in a metal."]}, "run_times": {"this_property": ["r²SCAN+rVV10 single point with electric field gradients, 2 runs (6 atoms, spin-polarised): 26 s (1,210 k-points) and 41 s (2,560 k-points) on 16 vCPUs (AMD EPYC)."]}}